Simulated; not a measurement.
{"formula": "ThMn4Al8", "space_group": "I4/mmm", "property": "electric field gradients and quadrupole couplings", "method": {"name": "r²SCAN", "program": "dft", "known_error": "In our tests on 74 crystals, none a known magnet or with a U, 83 quadrupole couplings lay typically 10% from the measured ones, but small ones can be far off, and in four salts with nearly degenerate d orbitals Fe's Mössbauer splittings were mostly 1.6 to 3 times too large."}, "notes": ["The gradients are for atoms at rest. Vzz is the tensor's principal value of largest size. A coupling is the size of eQVzz/h, for the isotope's tabulated quadrupole moment Q (Stone, IAEA, INDC(NDS)-0833, 2021). A site's number counts its element's sites in the structure's order.", "Spin–orbit coupling is left out, which can move the gradients at and beside Th. In our tests it moved some heavy elements' by next to nothing, and Bi's in Bi₂Se₃ by over half.", "We haven't compared a gradient at Th with measurement, so the known error doesn't cover it.", "The gradients are those of the magnetic state, whose order, uneven filling of the orbitals or slight distortion can give a site a gradient or an asymmetry that the structure's symmetry forbids. Where it makes a site's atoms differ, the largest is given. An NQR line leaves out the hyperfine field of that order, which would split it.", "The remaining notes are on the crystal's structure and ground state.", "A non-collinear magnetic order, of which none was calculated, may be lower.", "r²SCAN can give a metal moments that are too large, or that the real one lacks, and can choose the wrong order."], "caution": "Some of these results are doubtful; see the notes after them.", "values": {"sites": {"Th": {"Vzz_1e21_V_per_m2": 10.8, "asymmetry": 0.0, "isotope": "229Th", "quadrupole_coupling_size_MHz": 815, "highest_NQR_line_MHz": 245}, "Mn": {"Vzz_1e21_V_per_m2": -2.87, "asymmetry": 0.62, "isotope": "55Mn", "quadrupole_coupling_size_MHz": 22.9, "highest_NQR_line_MHz": 6.44}, "Al1": {"Vzz_1e21_V_per_m2": -1.83, "asymmetry": 0.85, "Vzz_axis": "at right angles to c", "isotope": "27Al", "quadrupole_coupling_size_MHz": 6.48, "highest_NQR_line_MHz": 1.76}, "Al2": {"Vzz_1e21_V_per_m2": 2.81, "asymmetry": 0.64, "Vzz_axis": "at right angles to c", "isotope": "27Al", "quadrupole_coupling_size_MHz": 9.98, "highest_NQR_line_MHz": 2.8}}}, "structure": {"cell": {"a": 9, "c": 5.128}, "sites": [["Th", "2a", 0, 0, 0], ["Mn", "8f", 0.25, 0.25, 0.25], ["Al", "8i", 0.3463, 0, 0], ["Al", "8j", 0.2747, 0.5, 0]], "relaxed_in": "r²SCAN", "starting_structure": "a calculated one from the Materials Project"}, "ground_state": {"method": "r²SCAN", "program": "dft", "energy_above_hull_meV_per_atom": 0, "magnetic_order": "antiferromagnetic"}, "notes_on_the_results": {"notes": ["By Löwdin's projections, Al1's p orbital along the axis of Vzz holds 0.86 electrons, and the two across it 0.71 each on average; Al2's p orbital along the axis of Vzz holds 0.67 electrons, and the two across it 0.85 each on average. These counts move charge from anions to cations, so they compare only between sites with like neighbours, and to about 0.03 electron. In our tests an imbalance of under 0.2 electron followed the gradient poorly.", "At Th and Mn, a coarser mesh of k-points may change the gradient by up to a quarter, or by 0.04 × 10²¹ V/m² where it is small.", "Where the asymmetry is near 1, Vzz's sign and axis say little."]}, "run_times": {"this_property": ["r²SCAN single point with electric field gradients, 2 runs (26 atoms, spin-polarised): 26 s (128 k-points) and 48 s (250 k-points) on 16 vCPUs (AMD EPYC).", "r²SCAN single point (26 atoms, 324 k-points, spin-polarised): 67 s on 16 vCPUs (AMD EPYC).", "Together these used 38 vCPU-minutes."]}}